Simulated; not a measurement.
{"step": "SiH2SiH2* → 2 SiH2*", "face": "ScSi(010)", "about": "Part of a network of reactions for the thermal atomic layer deposition of ScSi on itself. The slab was cut from the crystal at rev-vdW-DF2's lattice (a = 3.975, b = 9.870, c = 3.658 Å), and is 7.6 Å thick, with its lowest 50% of atoms held and Sc and Si outermost. In rev-vdW-DF2 it had the lowest surface energy of 26 endings of 9 low-index faces that aren't polar, each in its smallest cell, at chemical potentials midway between those of the film's equilibria with its two neighbouring solids. In rev-vdW-DF2's tests of this slab with Cl, CO and an adatom, a finer k-mesh than the energies' moved an energy of adsorption by up to 0.01 eV (0.6%), a wider cell (where the site was the same) by 0.007 eV (0.3%), and more held layers by 0.02 eV (1.1%), where the percentages are of those energies' mean size. Its low work function can bring the program's warning of density in the vacuum, but 7.5 Å more vacuum moved the energies of HN(CH₃)₂, CH₃ and Br by at most 0.001 eV (0.1% of their binding).", "method": "Plane-wave PAW DFT in our DFT code. rev-vdW-DF2 made the structures and vibrations, from starts that learned potentials proposed, and r²SCAN+rVV10, optB88-vdW and RPBE are single points on those structures. optB88-vdW is close kin to rev-vdW-DF2, so their agreement shows little, and RPBE has no dispersion, so it binds large fragments too weakly. A star marks what is adsorbed. Each fragment is alone in its cell on a clean face, where a film that grows is crowded and rough. Energies are electronic, with no zero-point energy unless they say so. The slab is Sc32Si32, with its lowest 32 atoms held, in a cell of 1.16 nm² by 25 Å, with a dipole correction. Its k-mesh is 2×2 shifted for structures and 3×3 for energies, which are extrapolated from a Gaussian smearing of 0.2 eV. Each energy had a search for lower electronic states. rev-vdW-DF2's also tested for a magnet, and the other methods have spin only where it found one. Wavenumbers are with the slab held still, so by the reduced mass the stretch of a bond to one of its atoms is too low, by up to about half where that atom is much the lighter. Reactants and products are each at their lowest found, and apart, from runs that aren't among those timed here. Atoms count as bonded within 1.22 times the sum of their covalent radii plus 0.1 Å, and hollows of different stacking aren't told apart.", "search": "The learned potential PET-MAD began 18 scans and 40 guesses with the bonds half made, and refined the lowest, which it also tried at 24 other places. Another learned potential climbed from 32 copies of the lowest tops. DFT tried 4 of the lowest paths, and a lower one may exist. Moves between sites and conformers are taken to be faster than the step. One calculator jumped between all these structures, which is the likely cause of any warning on its trajectory's energy.", "known_errors": ["Against 15 barriers of small molecules on Ru, Rh, Ir and NiAl, derived from measurements (three are those of functionals that match molecular beams, one of them RPBE), the mean absolute error was 0.41 eV (46% of the mean size) in rev-vdW-DF2, 0.50 (55%) in r²SCAN+rVV10, 0.35 (39%) in optB88-vdW and 0.16 (18%) in RPBE. On average rev-vdW-DF2 put the 7 from the gas 0.56 eV (77%) too low, the 5 splittings on the surface 0.29 eV (31%) too low and the 3 recombinations 0.28 eV (22%) too high. In rev-vdW-DF2, 29 differences between them of over 0.2 eV (0.87 on average) were 58% off, and 86% had the right sign. So rev-vdW-DF2 missed our pass mark (0.2 eV and 25%, with differences under 50% off and 85% right in sign). RPBE met it. Trends between faces are barely tested. No measured case had a halogen, a precursor or a large ligand, or was on Mo or a silicide.", "A random 162 steps were searched again on PET-MAD alone, about three times as hard and from another seed. In rev-vdW-DF2 its top was over 0.1 eV lower (about 14% of a typical barrier) in 24, and that much higher in 11. Only 10 of the lower ones were converged saddles that lead to the products, and those were at most 0.5 eV lower.", "As a test of the program alone, VASP made r²SCAN+rVV10 single points on the same structures for 1099 steps of smaller fragments without spin. Its barriers differed from our DFT code's by a mean 0.004 eV (0.6% of their mean size), and by at most 0.03."], "outcome": "The top is a saddle that was converged on DFT's forces, with a negative curvature along its mode. DFT relaxations from its two sides gave the structures before and after it. Those could stop at 0.05 eV/Å, so either may be a shelf and no true minimum.", "top_above_the_reactants_eV": {"rev-vdW-DF2": 0.68, "r²SCAN+rVV10": 0.73, "optB88-vdW": 0.78, "RPBE": 0.78, "range": "0.10 eV, 13% of their mean size (0.10 eV without RPBE)"}, "reaction_energy_eV": {"rev-vdW-DF2": 0.05, "r²SCAN+rVV10": 0.05, "optB88-vdW": 0.18, "RPBE": 0.22, "range": "0.17 eV, 136% of their mean size (0.13 eV without RPBE)", "signs": "agree"}, "rates": {"about": "By transition-state theory, at kT/h over the highest in free energy of the top and the two sides, with no tunnelling, diffusion or count of equivalent paths. Where two fragments meet, a constant is per site, and is to be multiplied by both coverages. The adsorbate's atoms vibrate harmonically on a rigid slab, with imaginary modes and those under 50 cm⁻¹ raised to that, which understates the entropy of what is loosely bound.", "°C": [200, 300, 400], "forward": {"rev-vdW-DF2_zero_point_change_to_the_top_eV": -0.07, "rev-vdW-DF2_prefactor_over_the_top_at_300_°C_per_s": "4.9e+12", "log10_rate_constant_per_s": {"rev-vdW-DF2": [6.1, 7.3, 8.1], "r²SCAN+rVV10": [5.5, 6.8, 7.7], "optB88-vdW": [5.0, 6.4, 7.4], "RPBE": [5.0, 6.4, 7.4], "range": [1.1, 0.9, 0.7], "range_without_RPBE": [1.1, 0.9, 0.7]}}, "backward": {"rev-vdW-DF2_zero_point_change_to_the_top_eV": 0.1, "rev-vdW-DF2_prefactor_over_the_top_at_300_°C_per_s": "1.6e+13", "log10_rate_constant_per_s": {"rev-vdW-DF2": [5.3, 6.7, 7.7], "r²SCAN+rVV10": [4.8, 6.3, 7.4], "optB88-vdW": [5.6, 7.0, 7.9], "RPBE": [6.1, 7.4, 8.3], "range": [1.3, 1.1, 0.9], "range_without_RPBE": [0.8, 0.7, 0.5]}}}, "in_rev-vdW-DF2": {"apart": {"SiH2SiH2*": "Si to 2 Sc (×2); H to 1 Sc (×2)", "SiH2*": "Si to 4 Sc and 1 Si; H to 2 Sc (×2)"}, "along_the_path": {"before": {"eV_against_the_top_on_the_structures_mesh": -0.46, "parting_Si1–Si4_Å": 2.37, "bonded": "Si to 2 Sc (×2); H to 1 Sc (×2)"}, "top": {"eV_against_the_top_on_the_structures_mesh": 0.0, "parting_Si1–Si4_Å": 2.77, "bonded": "Si to 3 Sc and 1 Si; H to 1 Sc (×2); Si to 2 Sc and 1 Si"}, "after": {"eV_against_the_top_on_the_structures_mesh": -0.49, "parting_Si1–Si4_Å": 4.34, "bonded": "Si to 2 Sc and 1 Si; H to 1 Sc (×3); Si to 4 Sc and 1 Si"}}, "at_the_top": {"bonds_to_the_slab_Å": {"Si1–Si(s)": [2.58], "Si1–Sc(s)": [2.84, 3.02, 3.17], "H3–Sc(s)": [2.15], "Si4–Si(s)": [2.53], "Si4–Sc(s)": [2.61, 2.85], "H5–Sc(s)": [2.02]}, "own_bonds_Å": {"Si1–H2": 1.53, "Si1–H3": 1.67, "Si1–Si4": 2.77, "Si4–H5": 1.6, "Si4–H6": 1.52}, "bader_charge_e": -1.39, "bader_charges_e": {"Si1": 0.55, "H2": -0.64, "H3": -0.69, "Si4": 0.73, "H5": -0.69, "H6": -0.64}, "work_function_eV": {"clean": 2.93, "with_it": 3.65}, "d_band_centre_of_the_bonded_atoms_when_clean_eV": 1.38, "largest_move_of_a_slab_atom_Å": 0.33, "wavenumbers_cm-1": "82i 121 147 184 203 260 381 431 462 526 585 591 1027 1211 1323 1588 1894 1973", "structure_Å": "Si1 0.00 0.00 1.82; H2 0.03 -0.35 3.31; H3 1.27 -1.04 1.58; Si4 -1.80 -2.10 1.82; H5 -0.56 -3.10 1.89; H6 -2.37 -2.74 3.08; Si(s) 0.10 -0.28 -0.75; Sc(s) 2.66 -0.28 0.12; Sc(s) -2.46 -0.27 0.08; Sc(s) -0.11 2.28 0.13; Si(s) -2.38 -2.98 -0.48; Sc(s) 0.35 -2.85 0.11"}}, "run_times": ["a search for a fragment's poses with the learned potential PET-MAD (70 atoms): 117 s on 16 vCPUs (Intel Xeon).", "a search for a step's saddles with the learned potential PET-MAD (70 atoms): 975 s on 16 vCPUs (Intel Xeon).", "rev-vdW-DF2 search for a saddle and its ends in our DFT code, with the learned potential PET-MAD choosing the steps, 2 runs (70 atoms): 589 to 821 s each on 16 vCPUs (Intel Xeon).", "rev-vdW-DF2 relaxation of a slab in our DFT code (64 atoms): 66 s on 16 vCPUs (Intel Xeon).", "rev-vdW-DF2 single point on a slab in our DFT code, with a search for lower electronic states, 3 runs (64 to 70 atoms): 26 to 276 s each on 16 vCPUs (AMD EPYC, Intel Xeon).", "r²SCAN+rVV10 single point on a slab in our DFT code, with a search for lower electronic states, 2 runs (64 to 70 atoms): 99 to 132 s each on 16 vCPUs (AMD EPYC).", "optB88-vdW single point on a slab in our DFT code, with a search for lower electronic states, 2 runs (64 to 70 atoms): 34 to 36 s each on 16 vCPUs (AMD EPYC).", "RPBE single point on a slab in our DFT code, with a search for lower electronic states, 2 runs (64 to 70 atoms): 48 to 107 s each on 16 vCPUs (Intel Xeon).", "searches for saddles and their ends with a learned potential, and not DFT (70 atoms): 19 s on one shared H100.", "rev-vdW-DF2 force constants of an adsorbate by finite differences in our DFT code (70 atoms): 1,204 s on 16 vCPUs (Intel Xeon)."]}